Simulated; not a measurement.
{"formula": "LaYNi4Ga2", "space_group": "P-6m2", "property": "relaxed structure and formation energy", "method": {"name": "r²SCAN", "program": "dft", "known_error": "On alloys and other crystals with few anions or none in our tests, it missed measured formation enthalpies by 0.05 eV per atom and volumes by 1.5% on average. Its competing phases and elements may have used any of our builds. Put on one zero, their energies agreed within 0.13 meV per atom in nine of ten, but about one magnetic run in fifty ended in another state."}, "notes": ["A learned potential took the relaxation's first steps, and DFT finished it. No distortion of lower symmetry was looked for, except any that an order of spins or orbitals brings, so the crystal may be unstable against one.", "The hull is built from a list of measured and predicted phases of these elements, in the same method. Most of those were relaxed by a learned potential and then loosely by DFT, which in a few left the potential's cell as it was.", "In our tests the cohesive energies of 22 transition metals missed by 0.4 eV per atom on average, and a compound carries its elements' errors in proportion.", "The states at the Fermi level are averaged over about 0.1 eV.", "A label such as Ni1 counts that element's sites, in the structure's order.", "Our list of phases has no other structure of this formula, so none was compared."], "values": {"formation_energy_eV_per_atom": -0.52, "energy_above_hull_meV_per_atom": 26, "cohesive_energy_eV_per_atom": 4.56, "band_gap_eV": 0.0, "states_at_fermi_level_per_eV_per_atom": 0.58, "unenhanced_sommerfeld_coefficient_mJ_per_K2_per_mol_of_atoms": 1.38, "density_g_per_cm3": 7.23, "volume_Å3_per_atom": 17.28, "magnetic_order": "none", "dimensions_of_bonding": 3, "is_polar": false, "nearest_neighbours_Å": {"Ni–Ga": 2.43, "Y–Ni": 2.71, "La–Ni": 2.88}, "neighbours": {"La": "8 Ni (2 at 2.88 and 6 at 3.09 Å) and 6 Ga at 3.42 Å", "Y": "8 Ni (2 at 2.71 and 6 at 2.98 Å) and 6 Ga at 3.26 Å", "Ni1": "3 Ga at 2.43 Å, 3 Ni at 2.56 Å, 1 La at 2.88 Å and 3 Y at 2.98 Å", "Ni2": "3 Ga at 2.44 Å, 3 Ni at 2.56 Å, 1 Y at 2.71 Å and 3 La at 3.09 Å", "Ga": "6 Ni (3 at 2.43 and 3 at 2.44 Å), 3 Y at 3.26 Å and 3 La at 3.42 Å [distorted icosahedron]"}, "lowest_mixture_of_other_formulas": [{"formula": "YNi4Ga", "space_group": "Cmmm", "share_of_atoms": 0.5, "formation_energy_eV_per_atom": -0.466, "structure_is_by_analogy": true}, {"formula": "LaNiGa", "space_group": "P2_1/c", "share_of_atoms": 0.375, "formation_energy_eV_per_atom": -0.615, "structure_is_from": "the Materials Project"}, {"formula": "YNiGa", "space_group": "Pnma", "share_of_atoms": 0.125, "formation_energy_eV_per_atom": -0.658, "structure_is_from": "the Materials Project"}], "energy_above_that_mixture_meV_per_atom": 26}, "structure": {"cell": {"a": 4.138, "c": 9.325}, "sites": [["La", "1a", 0, 0, 0], ["Y", "1d", "1/3", "2/3", 0.5], ["Ni", "2g", 0, 0, 0.3083], ["Ni", "2h", "1/3", "2/3", 0.2094], ["Ga", "2i", "2/3", "1/3", 0.2629]], "relaxed_in": "r²SCAN", "before_relaxation": {"source": "a calculated one from the Open Quantum Materials Database", "space_group": "P-6m2", "cell": {"a": 4.182, "c": 9.191}, "sites": [["La", "1a", 0, 0, 0], ["Y", "1d", "1/3", "2/3", 0.5], ["Ni", "2g", 0, 0, 0.3137], ["Ni", "2h", "1/3", "2/3", 0.2021], ["Ga", "2i", "2/3", "1/3", 0.2631]]}}, "notes_on_the_results": {"notes": ["The formation energy is relative to double hcp La, hcp Y (ferromagnetic in r²SCAN, unlike the real metal; the moments lower that metal by about 40 meV per Y atom), ferromagnetic fcc Ni and α-Ga.", "No lower state came from starting with parallel or opposed spins."]}, "run_times": {"relaxation_and_ground_state": ["The learned potential PET-OMat, first guess at the structure, which DFT may not use (8 atoms): 10 s on 4 vCPUs (AMD EPYC).", "r²SCAN single point, 11 runs: from 9 s (8 atoms, 400 k-points, light settings) to 33 s (16 atoms, 162 k-points, spin-polarised, light settings) on 4 vCPUs (AMD EPYC), summing to 3.3 min.", "r²SCAN single point (16 atoms, 200 k-points, spin-polarised, light settings): 50 s on 16 vCPUs (AMD EPYC).", "r²SCAN relaxation (8 atoms, 324 k-points, 6 steps): 30 s on 4 vCPUs (AMD EPYC).", "r²SCAN relaxation (8 atoms, 864 k-points, 5 steps): 18 s on 16 vCPUs (AMD EPYC).", "r²SCAN single point with band energies (8 atoms, 500 k-points, bands at 138 k-points): 25 s on 4 vCPUs (AMD EPYC).", "Together these used 36 vCPU-minutes."]}}